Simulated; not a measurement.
{"formula": "HfIr3Al2", "space_group": "P4/mmm", "property": "electric field gradients and quadrupole couplings", "method": {"name": "r²SCAN", "program": "dft", "known_error": "In our tests on 74 crystals, 83 quadrupole couplings of various elements lay typically 10% from the measured ones, and within 25% four times in five, though small ones can be far off."}, "notes": ["Spin–orbit coupling is left out, which can move the gradients at and beside Hf and Ir. In our tests it moved some heavy elements' by next to nothing, and Bi's in Bi₂Se₃ by over half."], "caution": "Some of these results are doubtful; see the notes after them.", "structure": {"cell": {"a": 2.972, "c": 9.962}, "sites": [["Hf", "1a", 0, 0, 0], ["Ir", "1d", 0.5, 0.5, 0.5], ["Ir", "2h", 0.5, 0.5, 0.1929], ["Al", "2g", 0, 0, 0.3447]], "relaxed_in": "r²SCAN", "starting_structure": "a calculated one from the Alexandria database"}, "values": {"sites": null}, "ground_state": {"method": "r²SCAN", "program": "dft", "energy_above_hull_meV_per_atom": 12, "magnetic_order": "none"}, "notes_on_the_results": {"notes": ["The gradients are for atoms at rest. Vzz is the tensor's principal value of largest size, in 10²¹ V/m², and η its asymmetry. C_Q is the size of eQVzz/h, for ¹⁹¹Ir, which has spin 3/2 and Q = +816 mb (Stone, IAEA, INDC(NDS)-0833, 2021). A site's number counts its element's sites in the structure's order. None is given as a value, since a gradient at Ir didn't settle.", "At Ir1, Vzz = −1.99 along c and η = 0, so ¹⁹¹Ir has C_Q = 39.3 MHz and its NQR line at 19.7 MHz. A coarser mesh of k-points changes it by 11%.", "The gradient at Ir2 didn't settle, since its Vzz of about −0.17 changes by 0.13 on a coarser mesh of k-points.", "By Löwdin's projections, Ir1's d orbitals hold 8.20 electrons, and dxy + dx²−y² − (dxz + dyz)/2 − dz² is −0.06, with z along the axis of Vzz. These counts move charge from anions to cations, so they compare only between sites with like neighbours, and to about 0.03 electron. A positive imbalance makes Vzz more positive, but uneven p orbitals, which aren't counted, often outweigh it.", "Vzz at other sites: Hf −10.2, Al −0.14.", "At another element's site that isn't called unsure, a coarser mesh of k-points may change the gradient by up to a quarter, or by 0.04 × 10²¹ V/m² where it is small."]}, "run_times": {"this_property": ["r²SCAN single point with electric field gradients (6 atoms, 4,500 k-points, 800 eV cutoff): 47 s on 16 vCPUs (AMD EPYC).", "r²SCAN single point with electric field gradients (6 atoms, 2,048 k-points, 800 eV cutoff): 65 s on 4 vCPUs (AMD EPYC).", "r²SCAN single point (6 atoms, 972 k-points): 16 s on 4 vCPUs (AMD EPYC).", "Together these used 18 vCPU-minutes."]}}